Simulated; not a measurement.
{"formula": "Mg3Pd12Pt", "space_group": "P4/mmm", "property": "optical response and colour of a metal", "method": {"name": "r²SCAN", "program": "dft", "known_error": "In our tests on 21 metals, its reflectance near 633 nm missed the measured one by 4 percentage points in the median, but by 19 to 28 in copper, TiN and AuAl₂, and in an earlier test by 38 in VN."}, "notes": ["The spectrum is that of independent particles, without local fields or spin–orbit coupling. The free electrons' damping isn't calculated, but taken as 0.1 eV. The transitions between bands are smeared by 0.1 eV, and their lifetimes, which would smooth peaks and dips, are left out.", "A reflectance is a flat surface's at normal incidence, and the colour is that of its mirror reflection in daylight. They and ε are means over polarisations. The film is free-standing and has that mean ε, and the sunlight is AM1.5G. The sphere is far smaller than the wavelength, and a value for a range is a mean over photon energy.", "The lowest plasmon is taken as the first energy at which ε₁ rises through zero with an ε₂ under 2, or under 5 if that zero is sharp."], "values": {"unscreened_plasma_energy_of_free_electrons_eV": 4.5, "least_unscreened_plasma_energy_over_polarisations_eV": 3.81, "polarisation_of_plasmon_and_onset": "across c", "lowest_plasmon_eV": null, "interband_onset_eV": null, "reflectance_percent": {"450 nm": 60, "550 nm": 62, "633 nm": 68, "650 nm": 70}, "permittivity_at_633_nm": {"ε1": -12, "ε2": 16}, "interband_ε2": {"0.5 eV": 102, "0.75 eV": 72, "1 eV": 49, "1.25 eV": 34, "1.5 eV": 26, "2 eV": 16, "3 eV": 11, "5 eV": 4.9}, "plasmonic_quality_−ε1/ε2_at_633_nm": 0.74, "colour_CIELAB": {"L*": 83, "a*": 3, "b*": 3, "C*": 4}, "sunlight_absorbed_by_an_opaque_piece_percent": 30, "daylight_through_a_10_nm_film_percent": 27, "width_of_hyperbolic_range_eV": 0.0, "absorption_of_a_small_sphere_in_water_um2_per_um3": {"400 to 700 nm": 17, "700 to 1350 nm": 3.5}, "mean_interband_ε2_from_800_to_2500_nm": 52}, "structure": {"cell": {"a": 3.906, "c": 15.845}, "sites": [["Mg", "1a", 0, 0, 0], ["Mg", "2g", 0, 0, 0.2501], ["Pd", "1c", 0.5, 0.5, 0], ["Pd", "1d", 0.5, 0.5, 0.5], ["Pd", "2h", 0.5, 0.5, 0.2499], ["Pd", "4i", 0, 0.5, 0.1251], ["Pd", "4i", 0, 0.5, 0.3747], ["Pt", "1b", 0, 0, 0.5]], "relaxed_in": "r²SCAN", "starting_structure": "a calculated one from the Alexandria database"}, "ground_state": {"method": "r²SCAN", "program": "dft", "energy_above_hull_meV_per_atom": 24, "magnetic_order": "none"}, "notes_on_the_results": {"notes": ["The free electrons' plasma energy is 4.50 eV (4.8 across c and 3.8 along c). The plasmon is given for light polarised across c, where the crystal conducts best. That polarisation's ε₁ first rises through zero at 7.32 eV, but with an ε₂ of 2.4 that is too damped to count as a plasmon. With such a loss a zero counts only if its width is under a fifth of its energy, and this one's width is more than that energy. That polarisation has no plasmon up to 24 eV.", "For light polarised across c, the ε₂ of the transitions between bands is already over 1 at 0.3 eV, the lowest energy that is looked at, so no onset is given.", "At 633 nm, depending on the polarisation, it reflects 70% across c and 65% along c, a contrast of 5 points.", "The absorption of a small sphere of it in water has no strong, clear peak between 0.5 and 5 eV, but rises to 103 μm² per μm³ by 5 eV. The sphere's plasmon needs ε₁ near −3.5 and a small ε₂.", "From 7.32 eV to 7.44 eV, ε₁ is negative for one polarisation and positive for another. But to count as hyperbolic it has to be larger in size than ε₂ in both, and no such range is 0.05 eV wide. Within that stretch it comes nearest at 7.40 eV, where ε is 0.04 + 2.3i across c and −0.04 + 2.3i along c."]}, "run_times": {"this_property": ["r²SCAN single point with independent-particle optics (16 atoms, 256 k-points, 128-point k-mesh for the optics, 273 bands, k·p interpolation between the k-points): 4.4 min on 4 vCPUs (Intel Xeon)."]}}